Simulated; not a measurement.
{"what": "The least recoil energy that knocks Br off a surface, as in sputtering and in the ion step of plasma atomic layer etching", "surface": "bare Al(111), then modified (added Br: 12 in the cell, or 14.5 per nm²)", "kick": "It's given to the Br atom, along the outward normal.", "series": "Other records change the material, its ending, the modifier, its coverage, the kicked atoms or the angle.", "method": "Born–Oppenheimer molecular dynamics in plane-wave PAW DFT, with r²SCAN in VASP, a cutoff of 400 eV and no dipole correction. It has a shifted 2×2 mesh, Gaussian smearing of 0.2 eV, whose free energy it follows, and the PAW files Al and Br.", "search": "The kicked atoms are given one common velocity, and the rest start still, at 0 K. Velocity Verlet moves them on VASP's forces, with no thermostat and a time step that keeps each move under about 0.1 Å. As bonds stretch, the electrons are solved again from spin-polarised starts, and a lower state is taken. A trial near the threshold then goes back to about where that state became the lower. The energy that it still gains is added to the outward motion of the kicked atoms and their ligands. A trial ends once the leading atom has turned back, or has come clear, with whatever it carries, by 2.5 Å more than the covalent radii's sum and at least 4 Å, or by 0.8 Å less once it's over the whole slab and pulled by under 0.2 eV/Å. One that does neither in 1.6 ps or 700 steps, or that nears the slab's next image, counts as not leaving. One that is clear counts as leaving if it has energy to spare. That is its kinetic energy along the normal, less the binding that remains and the numerical drift of the total energy, of which a hot molecule, or one with atoms that weren't kicked, is charged only its rise's share. The binding comes from the slab and the fragment calculated apart, each neutral and as it stands. Kicks are tried until one that takes it off and one that doesn't lie within 6%. That assumes that a stronger kick never does less, which can fail where the atom runs into others or can take them with it. Where that seemed likely, a weaker kick was tried too.", "limits": "This is one site and one direction, and counts only the first flight. What leaves is taken to be neutral, and the electrons stay in their lowest state that was found. Their total spin is free to change, which a real flight may be too quick for, and would then cost more. There are no vibrations, which would spread the threshold, and no spin–orbit coupling, which would lower it for a heavy open-shell atom. It isn't the ion energy at which sputtering begins, since an ion passes on only part of its energy, and that has to be turned outwards.", "check_against_measurements": "Three thresholds in r²SCAN were checked against electron-beam damage. A threshold's largest part is the energy to free an atom, which was checked by 24 elements' cohesive energies, without zero-point or spin–orbit terms. In r²SCAN those are a mean of 0.36 eV (6%) off, and the differences between elements 0.51 eV (25%), of which 94% have the right sign. The three thresholds meet the marks that were set beforehand, but those differences miss theirs, of 20%, so a comparison between elemental solids is rough. Its bonds to other elements weren't checked.", "slab": "Al₆₀Br₁₂, over 83 Å². The slab was cut from the bulk crystal, with 5 atomic layers. The lowest 2 are held at the bulk's places. The modified layer is the lowest, in r²SCAN+rVV10 in our DFT code, of those that learned potentials proposed after 19,221 trial structures. A plasma leaves a layer that is less ordered, and often thicker. Its lattice is r²SCAN+rVV10's, from our DFT code. Its free atoms were relaxed in r²SCAN in VASP, to a largest force of 0.03 eV/Å.", "threshold_in_r²SCAN": {"eV": 6.04, "between_eV": [5.877, 6.2], "found": "as the middle of those two kicks, to within 2.7%", "the_Br_leaves_just_above_it_as": "Br", "ratio_to_the_frozen_removal_energy": 1.43}, "the_kicked_atoms": {"about": "In r²SCAN, before the kick. Bonds are judged by distance, up to 1.25 times the covalent radii's sum, but none is counted between a compound's cations, and only one for an H on a non-metal. Bader's charges scatter by about 0.1 e between like atoms.", "kicked_mass_Da": 79.9, "depth_of_the_Br_under_the_highest_atom_Å": 0.0, "bonds_to_the_rest_Å": {"Br–Al": [2.22]}, "Bader_charges_e": {"the_kicked_Br": -0.73, "mean_of_the_atoms_that_hold_it": {"Al": 2.28}}}, "frozen_removal_energy": {"about": "The energy to take the kicked atoms far away with every atom frozen, theirs and the slab's, as single points on the r²SCAN structure. The slab and the free atoms are each neutral, and each the lowest that a few starting spins led to. The other methods start from r²SCAN's electronic states, and only rVV10 has long-range dispersion. Nothing relaxes, so it's more than a desorption energy.", "eV": {"r²SCAN": 4.21, "r²SCAN+rVV10": 4.33, "PBEsol": 4.25, "RPBE": 3.75}, "the_methods": "agree that it costs energy", "spread_eV": 0.59, "spread_%_of_r²SCAN's": 14.0, "moments_in_r²SCAN_μB": {"free Br": 1, "the slab that is left": 0.61}, "note": "The slab that is left has 0.6 μB in PBEsol and 0.7 μB in RPBE."}, "trials_in_r²SCAN": [{"kick_eV": 4.8, "outcome": "the Br turned back", "after_fs": 209, "steps_calculated": 60, "highest_rise_Å": 1.98, "gained_by_changes_of_spin_state_eV": 0.03, "drift_of_the_total_energy_%_of_the_kick": 0.0}, {"kick_eV": 5.877, "outcome": "BrAl hadn't come clear when the time ran out, though any bonds to the slab were stretched far or broken", "after_fs": 1603, "steps_calculated": 435, "highest_rise_Å": 3.93, "gained_by_changes_of_spin_state_eV": 0.03, "drift_of_the_total_energy_%_of_the_kick": -1.1}, {"kick_eV": 6.2, "outcome": "Br leaves", "after_fs": 199, "steps_calculated": 61, "highest_rise_Å": 3.69, "kinetic_energy_along_the_normal_eV": 0.37, "binding_that_remains_eV": 0.34, "spare_eV": 0.07, "gained_by_changes_of_spin_state_eV": 0.04, "drift_of_the_total_energy_%_of_the_kick": -0.4}], "the_slowest_flight_that_left": {"about": "In r²SCAN, after the kick of 6.2 eV. The rise, the kinetic energy and the pull are along the normal, for the centre of mass of the kicked atoms with any ligands that hung on them, less any that have broken away. Their moment is that within the PAW spheres, which hold only part of it.", "columns": ["fs", "rise_Å", "kinetic_energy_eV", "the_cell's_potential_energy_eV", "pull_back_eV_per_Å", "moment_μB"], "rows": [[14.92, 0.56, 5.09, 1.01, 2.84, 0.0], [31.42, 1.09, 3.62, 2.15, 2.63, 0.0], [47.74, 1.53, 2.54, 3.09, 2.21, 0.0], [70.72, 2.04, 1.57, 4.05, 1.66, 0.0], [97.99, 2.5, 0.98, 4.62, 0.99, 0.36], [136.95, 3.03, 0.6, 5.13, 0.52, 0.43], [179.8, 3.5, 0.42, 5.14, 0.3, 0.47]], "hardest_pull_eV_per_Å": 2.84, "at_a_rise_of_Å": 0.56, "as_Br_comes_clear": {"angle_from_the_normal_deg": 10, "kinetic_energy_of_its_sideways_motion_eV": 0.01, "kinetic_energy_of_the_slab_eV": 0.54, "largest_move_of_an_atom_of_the_slab_Å": 1.44}}, "least_energy_of_a_particle_that_could_give_the_kick": {"about": "By the kinematics of one elastic head-on collision, from the r²SCAN threshold. They hold only for one direct hit from behind the atom, as by an electron that has crossed a thin foil, and aren't thresholds for a plasma's ions.", "an_ion_eV": {"He": 33.2, "Ne": 9.38, "Ar": 6.79, "Kr": 6.04, "Xe": 6.42}, "an_electron_keV": 186.0}, "tests_of_the_method": {"The frozen removal energy in r²SCAN on a shifted 4×4 mesh": {"eV": 4.21, "difference_eV": 0.0, "difference_%": -0.1}}, "structure": {"about": "In Å, with atoms counted from 0.", "cell": [[9.77, 0.0, 0.0], [-4.885, 8.461, 0.0], [0.0, 0.0, 29.2]], "symbols": ["Al", "Al", "Al", "Al", "Al", "Al", "Al", "Al", "Al", "Al", "Al", "Al", "Al", "Al", "Al", "Al", "Al", "Al", "Al", "Al", "Al", "Al", "Al", "Al", "Al", "Al", "Al", "Al", "Al", "Al", "Al", "Al", "Al", "Al", "Al", "Al", "Al", "Al", "Al", "Al", "Al", "Al", "Al", "Al", "Al", "Al", "Al", "Al", "Al", "Al", "Al", "Al", "Al", "Al", "Al", "Al", "Al", "Al", "Br", "Br", "Br", "Br", "Br", "Al", "Al", "Br", "Br", "Br", "Br", "Br", "Br", "Br"], "positions": [[-1.628, 2.82, 2.0], [-1.628, 5.64, 2.0], [-4.071, 7.051, 2.0], [0.814, 1.41, 2.0], [0.814, 4.23, 2.0], [3.256, 0.0, 2.0], [3.256, 2.82, 2.0], [3.256, 5.64, 2.0], [0.814, 7.051, 2.0], [5.699, 1.41, 2.0], [5.699, 4.23, 2.0], [8.141, 0.0, 2.0], [-0.814, 1.41, 4.303], [-0.814, 4.23, 4.303], [-3.256, 5.64, 4.303], [1.628, 0.0, 4.303], [1.628, 2.82, 4.303], [-0.814, 7.051, 4.303], [4.071, 1.41, 4.303], [4.071, 4.23, 4.303], [1.628, 5.64, 4.303], [6.513, 0.0, 4.303], [6.513, 2.82, 4.303], [4.071, 7.051, 4.303], [-0.008, -0.037, 6.65], [-0.005, 2.792, 6.629], [-2.451, 4.229, 6.644], [-2.447, 7.033, 6.695], [-4.082, 7.028, 9.062], [0.809, 1.414, 8.956], [-1.624, 2.845, 8.995], [-1.627, 5.621, 9.124], [-3.274, 2.907, 11.35], [5.369, -2.253, 15.079], [-5.545, -1.353, 11.318], [-3.246, 0.124, 11.121], [4.872, -2.86, 6.668], [4.866, -0.017, 6.647], [2.441, 1.398, 6.62], [2.439, 4.221, 6.682], [0.814, 4.23, 9.026], [5.719, -1.434, 8.947], [3.287, -0.015, 9.001], [3.215, 2.76, 8.993], [1.665, -0.079, 11.206], [-0.88, -4.366, 11.164], [4.211, -4.145, 11.532], [4.874, 2.822, 6.651], [4.884, 5.624, 6.659], [2.453, 7.019, 6.641], [2.433, 9.84, 6.673], [0.792, 9.907, 8.96], [5.703, 4.246, 9.042], [3.277, 5.654, 9.065], [3.316, 8.438, 9.049], [1.813, 5.686, 11.455], [-0.851, 1.475, 11.378], [1.641, 2.723, 11.406], [2.559, 5.89, 13.986], [4.005, -3.951, 14.18], [4.602, -0.288, 14.137], [5.546, -2.333, 17.287], [10.371, -5.095, 13.873], [10.467, -5.084, 16.435], [10.484, 0.538, 14.788], [10.96, -1.362, 13.451], [11.841, 2.266, 13.988], [10.565, 0.373, 16.99], [6.709, 1.509, 17.036], [8.301, -5.069, 17.083], [1.743, -3.136, 16.915], [8.368, 1.032, 13.919]], "held_atoms": [0, 1, 2, 3, 4, 5, 6, 7, 8, 9, 10, 11, 12, 13, 14, 15, 16, 17, 18, 19, 20, 21, 22, 23], "kicked_atoms": [61], "direction_of_the_kick": [0, 0, 1], "moves_of_over_0.2_Å_by_the_end_of_the_trial_at_6.2_eV": {"Al 31": [0.01, 0.03, 0.33], "Al 33": [-0.33, 0.02, 1.41], "Al 34": [0.1, 0.02, 0.36], "Al 46": [0.12, 0.09, 0.49], "Al 52": [-0.02, 0.05, 0.2], "Al 55": [0.09, 0.09, 0.55], "Br 58": [0.14, -0.08, 0.41], "Br 59": [0.04, -0.17, 0.35], "Br 60": [-0.06, -0.12, 0.68], "Br 61": [-0.19, 0.11, 3.69], "Al 63": [0.03, 0.0, 0.22]}}, "run_times": ["r²SCAN relaxation in VASP (72 atoms): 1,156 s on 32 vCPUs (Intel Xeon).", "single point in VASP (r²SCAN), 5 runs (71 to 72 atoms): 206 to 1,333 s each on 32 vCPUs (AMD EPYC, Intel Xeon).", "single points of a free atom or molecule in VASP, in several spin states (r²SCAN) (1 atoms): 54 s on 16 vCPUs (AMD EPYC).", "a leg of a r²SCAN trajectory in VASP, 8 runs (72 atoms): 324 to 9,054 s each on 32 vCPUs (AMD EPYC).", "single points in VASP (r²SCAN, r²SCAN+rVV10, PBEsol, RPBE), 2 runs (71 to 72 atoms): 345 to 551 s each on 32 vCPUs (AMD EPYC, Intel Xeon).", "single points of a free atom or molecule in VASP, in several spin states (r²SCAN, r²SCAN+rVV10, PBEsol, RPBE) (1 atoms): 83 s on 16 vCPUs (AMD EPYC).", "r²SCAN single point in VASP, with Bader's charges by critic2 (72 atoms): 171 s on 32 vCPUs (Intel Xeon)."]}